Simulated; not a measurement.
{"fragment": "CHCC", "formula": "C3H", "face": "Mo(321)", "about": "Part of a network of reactions for the thermal atomic layer deposition of Mo on itself. The slab was cut from the crystal at rev-vdW-DF2's lattice (a = 3.149 Å), and is 8.2 Å thick, with its lowest 45% of atoms held. It has narrow (110) terraces, between close-packed steps. In rev-vdW-DF2's tests of this slab with Cl, CO and an adatom, a finer k-mesh than the energies' moved an energy of adsorption by up to 0.02 eV (0.9%), a wider cell (where the site was the same) by 0.010 eV (0.5%), and more held layers by 0.007 eV (0.4%), where the percentages are of those energies' mean size.", "method": "Plane-wave PAW DFT. rev-vdW-DF2 made the structures and vibrations, from starts that learned potentials proposed, and r²SCAN+rVV10, optB88-vdW and RPBE are single points on those structures. optB88-vdW is close kin to rev-vdW-DF2, so their agreement shows little, and RPBE has no dispersion, so it binds large fragments too weakly. A star marks what is adsorbed. Each fragment is alone in its cell on a clean face, where a film that grows is crowded and rough. Energies are electronic, with no zero-point energy unless they say so. The slab is Mo66, with its lowest 30 atoms held, in a cell of 1.11 nm² by 25 Å, with a dipole correction. Its k-mesh is 2×2 shifted for structures and 3×3 for energies, which are extrapolated from a Gaussian smearing of 0.2 eV. Each energy had a search for lower electronic states. rev-vdW-DF2's also tested for a magnet, and the other methods have spin only where it found one. Free molecules and solids were relaxed in rev-vdW-DF2 too, in cells and meshes of their own, and each method has one cutoff for them and the slab. Atoms count as bonded within 1.22 times the sum of their covalent radii plus 0.1 Å, and hollows of different stacking aren't told apart. Wavenumbers are with the slab held still, so by the reduced mass the stretch of a bond to one of its atoms is too low, by up to about half where that atom is much the lighter.", "search": "The learned potential PET-MAD relaxed 112 starts, which were made by docking it at random sites. It then tried 64 changes to the lowest. Another learned potential relaxed 144 more starts. DFT relaxed 5 of the proposed structures.", "known_errors": ["Against 9 binding energies of H, O and small molecules on Ru, Rh and Ir, derived from measurements, the mean absolute error was 0.33 eV (29% of the mean size) in rev-vdW-DF2, 0.49 (43%) in r²SCAN+rVV10, 0.33 (29%) in optB88-vdW and 0.29 (25%) in RPBE. In rev-vdW-DF2, all of them were too strong. RPBE's error is mostly that of NH₃ and two alkanes, which it binds too weakly or not at all. In rev-vdW-DF2, 7 differences between them of over 0.2 eV (0.61 on average) were 25% off, and 100% had the right sign. So rev-vdW-DF2 missed our pass mark (0.2 eV and 25%, with differences under 50% off and 85% right in sign). Trends between faces are barely tested. No measured case had a halogen, a precursor or a large ligand, or was on Mo or a compound.", "A random 75 early fragments were searched again, about three times as hard and from another seed. In rev-vdW-DF2 that found a state over 0.1 eV lower (3% of a mean formation energy) in 6 of them, by at most 0.8 eV. The larger ones among them had had about 50 to 65 starts on PET-MAD, where later ones have 112."], "formation_energy_eV": {"reaction": "3 CH4(g) → CHCC* + 5.5 H2(g)", "rev-vdW-DF2": 2.3, "r²SCAN+rVV10": 2.59, "optB88-vdW": 2.38, "RPBE": 3.28, "range": "0.98 eV, 37% of their mean size (0.29 eV without RPBE)", "signs": "agree"}, "in_rev-vdW-DF2": {"bonded": "C to 3 Mo (×2); C to 2 Mo", "bonds_to_the_slab_Å": {"C1–Mo(s)": [2.09, 2.14, 2.23], "C2–Mo(s)": [2.26, 2.42, 2.46], "C3–Mo(s)": [2.17, 2.22]}, "own_bonds_Å": {"C1–C2": 1.37, "C2–C3": 1.37, "C3–H4": 1.09}, "bader_charge_e": -1.57, "bader_charges_e": {"C1": -0.71, "C2": -0.47, "C3": -0.46, "H4": 0.07}, "work_function_eV": {"clean": 4.45, "with_it": 4.44}, "d_band_centre_of_the_bonded_atoms_when_clean_eV": -0.19, "largest_move_of_a_slab_atom_Å": 0.14, "wavenumbers_cm-1": "247 266 316 336 399 446 541 680 927 994 1517 3043", "poses_and_their_eV_above_it_on_the_structures_mesh": [["C to 3 Mo (×2); C to 2 Mo", 0.0], ["C to 3 Mo (×2); C to 2 Mo", 0.26], ["C to 4 Mo (×2); C to 3 Mo", 0.52]], "structure_Å": "C1 0.00 0.00 0.37; C2 -0.88 -0.97 0.77; C3 -1.66 -1.76 1.59; H4 -1.64 -1.77 2.68; Mo(s) -1.12 -0.62 -1.45; Mo(s) -0.15 1.88 -0.65; Mo(s) 1.81 -0.07 -0.67; Mo(s) -1.13 -3.27 0.04; Mo(s) -3.21 -1.40 0.12"}, "run_times": ["a search for a fragment's poses with the learned potential PET-MAD (70 atoms): 296 s on 16 vCPUs (AMD EPYC).", "relaxations with a learned potential, and not DFT (70 atoms): 24 s on one shared H100.", "rev-vdW-DF2 relaxation of a slab, 6 runs (66 to 70 atoms): 29 to 235 s each on 16 vCPUs (AMD EPYC, Intel Xeon).", "rev-vdW-DF2 single point on a slab, with a search for lower electronic states, 3 runs (66 to 70 atoms): 16 to 310 s each on 16 vCPUs (AMD EPYC).", "r²SCAN+rVV10 single point on a slab, with a search for lower electronic states, 2 runs (66 to 70 atoms): 117 to 148 s each on 16 vCPUs (AMD EPYC).", "optB88-vdW single point on a slab, with a search for lower electronic states, 2 runs (66 to 70 atoms): 36 to 111 s each on 16 vCPUs (AMD EPYC).", "RPBE single point on a slab, with a search for lower electronic states, 2 runs (66 to 70 atoms): 34 to 54 s each on 16 vCPUs (AMD EPYC).", "rev-vdW-DF2 force constants of an adsorbate by finite differences in the DFT code (70 atoms): 371 s on 16 vCPUs (AMD EPYC)."]}